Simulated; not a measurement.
{"formula": "Mg2SiO4", "space_group": "Fd-3m", "property": "surface energy and band edges", "of": {"face": "(1 1 0)", "termination": "half a plane of MgO2, with MgSiO2 at 1.47 Å beneath it as cut"}, "method": {"name": "r²SCAN on a slab, with HSE06 for the band edges that are marked so", "program": "dft", "known_error": "In our tests on ten faces, ionisation energies were on average 0.4 eV off in HSE06 and 0.8 in r²SCAN, and up to 1.1 and 1.7 too low (MgO), and seven faces' affinities 0.3 and 0.4 eV off on average, and up to 0.9 and 1.2; the surface energy is untested."}, "notes": ["The band edges are the crystal's own, and leave out the face's states in the gap.", "The cut leaves half of one plane on each side, and a face that ends in a whole plane can have very different values.", "The cut breaks 13.1 Mg–O (2.06 Å) and 8.7 Si–O (1.66 Å) bonds per nm², for the two new faces together.", "The slab is bare and stoichiometric. A learned potential (PET-OMat) chose its cut and starting positions, from which r²SCAN relaxed it, with its middle held. A reconstruction may have been missed.", "The remaining notes are on the crystal's structure and ground state.", "A real form can lie above another if it is made at high pressure or temperature. DFT can also misrank two forms, as r²SCAN puts rutile above anatase, and hcp Co above bcc.", "The gap in r²SCAN is typically 20 to 30% too narrow, by our tests."], "caution": "Some of these results are doubtful; see the notes after them.", "values": {"surface_energy_J_per_m2": 1.96, "ionisation_energy_eV": 6.32, "electron_affinity_eV": 0.36, "ionisation_energy_hse06_eV": 7.12, "electron_affinity_hse06_eV": 0.13, "gap_at_face_eV": 4.23, "filled_surface_states_above_valence_top_eV": 0.78, "empty_surface_states_below_conduction_bottom_eV": 0.95, "tensile_surface_stress_averaged_over_directions_N_per_m": -2.4, "outer_atoms_move_out_from_slab_middle_A": {"Mg": 0.06, "O": {"least": -1.56, "greatest": -0.85}}}, "structure": {"origin_choice": 2, "cell": {"a": 8.061}, "sites": [["Mg", "16c", 0, 0, 0], ["Si", "8b", 0.375, 0.375, 0.375], ["O", "32e", 0.2558, 0.2558, 0.2558]], "relaxed_in": "r²SCAN", "starting_structure": "a calculated one from the Materials Project", "slab": {"atoms": 84, "thickness_A": 17.1, "surface_cell": {"a": 5.7, "b": 8.06, "gamma": 90.0}}}, "ground_state": {"method": "r²SCAN", "program": "dft", "energy_above_hull_meV_per_atom": 55, "magnetic_order": "none"}, "notes_on_the_results": {"notes": ["Relaxing forms new Si–O bonds of 1.59 Å in place of severed ones.", "It moves O atoms by up to 2.6 Å, so the values are of a face that has rearranged, and may no longer end as it was cut.", "The lowest of the face's empty states lies only 1.31 eV under the vacuum level, and so may reach well outside the face.", "The face's states suggest that broken Si–O bonds are left dangling, and a face that rebonds can have a far lower energy and other band edges.", "The remaining notes are on the crystal's structure and ground state.", "The crystal lies 55 meV per atom above another structure of this formula, a measured one (COD 9014297) in space group Pnma."]}, "run_times": {"this_property": ["The learned potential PET-OMat, first guess at the structure, which DFT may not use (14 atoms): 13 s on 4 vCPUs (AMD EPYC).", "The learned potential PET-OMat, screening and relaxations of candidate slabs, 3 runs (at most 128 atoms): from 2.6 min (1 face) to 9.8 min (8 faces) on 16 vCPUs, summing to 15 min.", "r²SCAN relaxation in a fixed cell, 6 runs (cell with vacuum): from 15 s (42 atoms, 9 k-points, 5 steps) to 74 s (140 atoms, 6 k-points, 6 steps) on 16 vCPUs (AMD EPYC), summing to 3.6 min.", "r²SCAN single point, 6 runs: from 8 s (14 atoms, 108 k-points) to 50 s (42 atoms, 16 k-points, cell with vacuum) on 4 vCPUs (AMD EPYC), summing to 2.8 min.", "r²SCAN single point, 6 runs (cell with vacuum): from 26 s (84 atoms, 6 k-points) to 72 s (140 atoms, 12 k-points) on 16 vCPUs (AMD EPYC), summing to 3.7 min.", "r²SCAN single point with band energies, 3 runs (cell with vacuum): from 62 s (70 atoms, 16 k-points, bands at 28 k-points) to 2.5 min (140 atoms, 12 k-points, bands at 18 k-points) on 16 vCPUs (AMD EPYC), summing to 5.2 min.", "r²SCAN single point with band energies (14 atoms, 4×4×4 k-mesh, bands at 1 k-point): 5 s on 4 vCPUs (AMD EPYC).", "HSE06 single point with band energies (14 atoms, 4×4×4 k-mesh, bands at 1 k-point): 7 s on 16 vCPUs (AMD EPYC).", "HSE06 single point, 3 runs (cell with vacuum): from 3.1 min (42 atoms, 9 k-points) to 21 min (84 atoms, 6 k-points) on 16 vCPUs (AMD EPYC), summing to 31 min.", "Together these used 16 vCPU-hours.", "These runs were for 3 cuts of its faces together."]}}